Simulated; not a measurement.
{"formula": "TiCu2Zn", "space_group": "F-43m", "property": "Bader charges", "method": {"name": "r²SCAN, with Bader's analysis of the density", "program": "our DFT code", "known_error": "In our tests on over 100 crystals, our DFT code's and VASP's mean charges of an element differed by 0.01 e in the median, and by about 0.3 e at most, in perchlorates, where our DFT code's match a calculation with all the electrons."}, "notes": ["Sites are numbered by element in the order of the structure's list, and are given only where an element's atoms differ by 0.05 e or more.", "A Bader charge is not an oxidation state: in a salt it's usually smaller, and in an alloy it also counts how the atoms share the space.", "Our own script averages the atoms' charges, and gives any maximum of the density on a bond between two like atoms of a non-metal or metalloid to those atoms.", "Electrons between the atoms, as in an electride, count as an atom's unless the density has a maximum there."], "structure": {"cell": {"a": 5.933}, "sites": [["Ti", "4a", 0, 0, 0], ["Cu", "4b", 0.5, 0.5, 0.5], ["Cu", "4c", 0.25, 0.25, 0.25], ["Zn", "4d", 0.75, 0.75, 0.75]], "relaxed_in": "r²SCAN", "starting_structure": "a calculated one from the Open Quantum Materials Database"}, "values": {"mean_charges_e": {"Ti": 1.34, "Cu": -0.49, "Zn": -0.35}, "charges_of_unlike_sites_e": {"Cu1": -0.38, "Cu2": -0.61}, "mean_basin_volumes_Å3": {"Ti": 10.2, "Cu": 14.0, "Zn": 14.1}}, "ground_state": {"method": "r²SCAN", "program": "our DFT code", "energy_above_hull_meV_per_atom": 60, "magnetic_order": "none"}, "notes_on_the_results": {"notes": ["The remaining notes are on the crystal's structure and ground state.", "The crystal lies 60 meV per atom above another structure of this formula, one from the Materials Project in space group Fm-3m."]}, "run_times": {"this_property": ["Our DFT code, r²SCAN single point with Bader charges (4 atoms, 16×16×16 k-mesh): 24 s on 4 vCPUs (Intel Xeon)."]}}